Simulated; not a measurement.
{"formula": "CsBaNbS4", "space_group": "P2_1/m", "property": "band gap", "method": {"name": "HSE06, without phonons or spin–orbit coupling, but for the values that name the coupling", "program": "dft", "known_error": "In our tests on 150 semiconductors to which it gave 1 to 4 eV, HSE06 missed the measured gap by 0.3 eV on average, and was up to about 1 eV too narrow in ionic ones."}, "notes": ["HSE06's band edges were sought on its k-mesh, at points where the ground state's bands lie at or near their edges, and where its own levels pointed to a narrower gap. So a place that symmetry doesn't fix is usually taken from those bands, and is only rough.", "Coordinates of k are in the reciprocal axes of the conventional cell."], "caution": "The crystal's structure or ground state is in some doubt; see the notes after the results.", "structure": {"cell": {"a": 7.017, "b": 7.012, "c": 9.679, "beta": 109.16}, "sites": [["Cs", "2e", 0.1864, 0.25, 0.4219], ["Ba", "2e", 0.2744, 0.25, 0.9611], ["Nb", "2e", 0.6893, 0.25, 0.8021], ["S", "2e", 0.8694, 0.25, 0.046], ["S", "2e", 0.9006, 0.25, 0.6678], ["S", "4f", 0.5186, 0.0069, 0.2437]], "relaxed_in": "r²SCAN+rVV10", "starting_structure": "a calculated one from the Alexandria database"}, "values": {"band_gap_eV": 3.23, "gap_type": "indirect", "valence_top_at": "near k = (0.4, 0, −0.66)", "conduction_bottom_at": "Γ", "least_direct_gap_eV": 3.31, "least_direct_gap_at": "near k = (0.18, 0, −0.08)", "band_gap_with_spin_orbit_eV": 3.23}, "ground_state": {"method": "r²SCAN+rVV10", "program": "dft", "energy_above_hull_meV_per_atom": 23, "band_gap_eV": 2.61, "magnetic_order": "none"}, "notes_on_the_results": {"notes": ["Spin–orbit coupling doesn't change the gap in r²SCAN on this structure, and so is taken not to change HSE06's.", "The remaining notes are on the crystal's structure and ground state.", "The crystal lies 23 meV per atom above another structure of this formula, one built by analogy with a form of KBaNbS₄, in space group Pnma."]}, "run_times": {"this_property": ["HSE06 single point with band energies (14 atoms, 24 k-points, bands at 6 k-points): 47 s on 16 vCPUs (Intel Xeon).", "r²SCAN single point (14 atoms, 24 k-points): 19 s on 4 vCPUs (Intel Xeon).", "r²SCAN single point (14 atoms, 90 k-points): 16 s on 16 vCPUs (Intel Xeon).", "r²SCAN single point with band energies, 3 runs (14 atoms, 24 k-points): from 12 s (bands at 76 k-points) to 16 s (bands at 40 k-points) on 16 vCPUs, summing to 41 s.", "r²SCAN+SOC single point with band energies (14 atoms, 24 k-points, with a search for the band edges over many further k-points): 46 s on 16 vCPUs (Intel Xeon).", "Together these used 41 vCPU-minutes.", "Of these, the runs added for a study of the band edges with spin–orbit coupling (methods run: r²SCAN, r²SCAN+SOC) used 29 vCPU-minutes.", "A calculation may also rest on runs that weren't added for it."]}}